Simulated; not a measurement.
{"formula": "Ga2S3", "space_group": "P6_122", "property": "band gap under pressure", "method": {"name": "r²SCAN, from cells of slightly less and more volume with the shape and atoms relaxed, at 0 K", "program": "dft", "known_error": "In our tests of r²SCAN on nine mostly stiff crystals without moments, the gap's dE/d ln V was on average 1.0 eV from the measured one and its dE/dP 7 meV per GPa, though a soft crystal's error per GPa can be many times that."}, "notes": ["The remaining notes are on the crystal's structure and ground state.", "The gap in r²SCAN is typically 20 to 30% too narrow, by our tests."], "caution": "The crystal's structure or ground state is in some doubt; see the notes after the results.", "values": {"gap_slope_with_pressure_meV_per_GPa": 117, "gap_slope_with_log_volume_eV": -4.5, "least_direct_gap_slope_with_log_volume_eV": -4.5, "hydrostatic_bulk_modulus_GPa": 38.5}, "measured": ["Measured on Ga2S3 (Cc): bulk modulus 47 GPa (powder, high-pressure X-ray diffraction).", "Measured on Ga2S3 (Cc): bulk modulus 49 GPa (powder, high-pressure X-ray diffraction data of Lai et al.)."], "structure": {"cell": {"a": 6.423, "c": 18.436}, "sites": [["Ga", "12c", 0.0068, 0.3142, 0.0269], ["S", "6a", 0.6528, 0, 0], ["S", "12c", 0.0338, 0.3473, 0.1546]], "relaxed_in": "r²SCAN", "starting_structure": "a guess, made by putting other elements into another crystal's structure, and relaxing or resizing it with learned potentials"}, "ground_state": {"method": "r²SCAN", "program": "dft", "energy_above_hull_meV_per_atom": 29, "band_gap_eV": 2.41, "magnetic_order": "none"}, "notes_on_the_results": {"notes": ["With 2% less and more volume (steps of 0.02 in ln V), and the shape and atoms relaxed, the pressure changes by +0.80 and −0.74 GPa, which is a bulk modulus of 38.5 GPa. Each 1% of volume changes a by 0.26% and c by 0.48%.", "The r²SCAN gap changes by +90 meV when squeezed and by −90 meV when stretched, so dE/d ln V is −4.50 eV and dE/dP is 116.7 meV per GPa.", "The gap stays direct, so the least direct gap has nearly the same slope.", "The remaining notes are on the crystal's structure and ground state.", "The crystal's relaxation moved far from the starting structure.", "The crystal's relaxation began in space group P6_1 with 30 atoms in the primitive cell, and ended within 0.03 Å of the higher symmetry of space group P6_122.", "The crystal lies 29 meV per atom above another structure of this formula, a measured one (COD 8101056) in space group Cc."]}, "run_times": {"this_property": ["r²SCAN relaxation in a fixed cell, 5 runs (30 atoms, 72 k-points): from 8 s (1 step) to 49 s (4 steps) on 16 vCPUs, summing to 2.2 min.", "r²SCAN single point with band energies, 3 runs (30 atoms, 32 k-points, bands at 20 k-points): 8 to 29 s each on 16 vCPUs, summing to 45 s.", "Together these used 47 vCPU-minutes."]}}